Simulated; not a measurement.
{"formula": "Mn3Rh4Ge", "space_group": "I4/mmm", "property": "electric field gradients and quadrupole couplings", "method": {"name": "r²SCAN", "program": "dft", "known_error": "In our tests on 74 crystals, none a known magnet or with a U, 83 quadrupole couplings lay typically 10% from the measured ones, but small ones can be far off, and in four salts with nearly degenerate d orbitals Fe's Mössbauer splittings were mostly 1.6 to 3 times too large."}, "notes": ["The gradients are for atoms at rest. Vzz is the tensor's principal value of largest size. A coupling is the size of eQVzz/h, for the isotope's tabulated quadrupole moment Q (Stone, IAEA, INDC(NDS)-0833, 2021). A site's number counts its element's sites in the structure's order.", "The gradients are those of the magnetic state, whose order, uneven filling of the orbitals or slight distortion can give a site a gradient or an asymmetry that the structure's symmetry forbids. Where it makes a site's atoms differ, the largest is given. An NQR line leaves out the hyperfine field of that order, which would split it.", "The remaining notes are on the crystal's structure and ground state.", "r²SCAN can give a metal moments that are too large, or that the real one lacks, and can choose the wrong order.", "r²SCAN's large moments on Mn made several metals' volumes over 5% too large in our tests."], "caution": "Some of these results are doubtful; see the notes after them.", "values": {"sites": {"Mn1": {"Vzz_1e21_V_per_m2": -2.59, "asymmetry": 0.0, "Vzz_axis": "along c", "isotope": "55Mn", "quadrupole_coupling_size_MHz": 20.6, "highest_NQR_line_MHz": 6.19}, "Mn2": {"Vzz_1e21_V_per_m2": 1.29, "asymmetry": 0.0, "Vzz_axis": "along c", "isotope": "55Mn", "quadrupole_coupling_size_MHz": 10.3, "highest_NQR_line_MHz": 3.09}, "Rh": {"Vzz_1e21_V_per_m2": 1.04, "asymmetry": 0.01}, "Ge": {"Vzz_1e21_V_per_m2": 0.57, "asymmetry": 0.0, "isotope": "73Ge", "quadrupole_coupling_size_MHz": 2.69, "highest_NQR_line_MHz": 0.448}}}, "structure": {"cell": {"a": 4.273, "c": 12.127}, "sites": [["Mn", "2a", 0, 0, 0], ["Mn", "4e", 0, 0, 0.2494], ["Rh", "8g", 0, 0.5, 0.1221], ["Ge", "2b", 0, 0, 0.5]], "relaxed_in": "r²SCAN", "starting_structure": "a calculated one from the Alexandria database"}, "ground_state": {"method": "r²SCAN", "program": "dft", "energy_above_hull_meV_per_atom": 3, "magnetic_order": "ferromagnetic"}, "notes_on_the_results": {"notes": ["By Löwdin's projections, Mn1's d orbitals hold 5.52 electrons, and dxy + dx²−y² − (dxz + dyz)/2 − dz² is −0.05, with z along the axis of Vzz; Mn2's d orbitals hold 5.50 electrons, and dxy + dx²−y² − (dxz + dyz)/2 − dz² is +0.02, with z along the axis of Vzz. These counts move charge from anions to cations, so they compare only between sites with like neighbours, and to about 0.03 electron. A positive imbalance makes Vzz more positive, but uneven p orbitals, which aren't counted, often outweigh it.", "At Rh and Ge, a coarser mesh of k-points may change the gradient by up to a quarter, or by 0.04 × 10²¹ V/m² where it is small."]}, "run_times": {"this_property": ["r²SCAN single point with electric field gradients, 2 runs (8 atoms, spin-polarised): 29 s (1,728 k-points) and 61 s (4,000 k-points) on 16 vCPUs (AMD EPYC).", "r²SCAN single point (8 atoms, 800 k-points, spin-polarised): 61 s on 4 vCPUs (AMD EPYC).", "Together these used 28 vCPU-minutes."]}}